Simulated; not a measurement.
{"formula": "Ba4Ca5", "space_group": "I4/mmm", "property": "electric field gradients and quadrupole couplings", "method": {"name": "r²SCAN", "program": "dft", "known_error": "In our tests on 74 crystals, none a known magnet or with a U, 83 quadrupole couplings lay typically 10% from the measured ones, but small ones can be far off, and in four salts with nearly degenerate d orbitals Fe's Mössbauer splittings were mostly 1.6 to 3 times too large."}, "notes": ["The gradients are for atoms at rest. Vzz is the tensor's principal value of largest size. A coupling is the size of eQVzz/h, for the isotope's tabulated quadrupole moment Q (Stone, IAEA, INDC(NDS)-0833, 2021). A site's number counts its element's sites in the structure's order."], "caution": "Some of these results are doubtful; see the notes after them.", "values": {"sites": {"Ba": {"Vzz_1e21_V_per_m2": 2.66, "asymmetry": 0.72, "Vzz_axis": "at right angles to c", "isotope": "137Ba", "quadrupole_coupling_size_MHz": 15.2, "highest_NQR_line_MHz": 8.24}, "Ca1": {"Vzz_1e21_V_per_m2": 0.21, "asymmetry": 0.13, "isotope": "43Ca", "quadrupole_coupling_size_MHz": 0.206, "highest_NQR_line_MHz": 0.044}, "Ca2": {"Vzz_1e21_V_per_m2": -0.26, "asymmetry": 0.88, "isotope": "43Ca", "quadrupole_coupling_size_MHz": 0.257, "highest_NQR_line_MHz": 0.05}}}, "structure": {"cell": {"a": 13.165, "c": 5.523}, "sites": [["Ba", "8h", 0.3353, 0.3353, 0], ["Ca", "2a", 0, 0, 0], ["Ca", "8i", 0.3461, 0, 0]], "relaxed_in": "r²SCAN", "starting_structure": "a calculated one from the Alexandria database"}, "ground_state": {"method": "r²SCAN", "program": "dft", "energy_above_hull_meV_per_atom": 34, "magnetic_order": "antiferromagnetic"}, "notes_on_the_results": {"notes": ["The run for the nuclei lost most of the crystal's weak moments, so its values aren't those of the magnetic state.", "At Ca1 and Ca2, a coarser mesh of k-points may change the gradient by up to a quarter, or by 0.04 × 10²¹ V/m² where it is small.", "Where the asymmetry is near 1, Vzz's sign and axis say little.", "The remaining notes are on the crystal's structure and ground state.", "DFT often gives a metal weak moments that the real one lacks, so this one's may not be real.", "In its magnetic order, a distortion strains the crystal by up to 0.2%, which is averaged out in the structure that is given."]}, "run_times": {"this_property": ["r²SCAN single point with electric field gradients, 2 runs (18 atoms, spin-polarised): 9.5 min (100 k-points) and 11 min (243 k-points) on 16 vCPUs (AMD EPYC)."]}}